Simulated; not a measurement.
{"formula": "Zr2FeP", "space_group": "Amm2", "property": "orbital make-up of the electronic states", "method": {"name": "r²SCAN, with Löwdin's projections of the states", "program": "our DFT code", "known_error": "In our tests on 61 crystals, our DFT code and VASP agreed within 0.05 eV on a centre and 1 point on a share nine times in ten, but another choice of orbitals often changes a share by 10 to 60% of itself, and typically moves a centre by 0.1 eV, or by 0.3 for an early metal's d and 0.7 for a metal's p."}, "notes": ["Our DFT code projects the states on free atoms' orbitals, made orthogonal by Löwdin's method, and our own script averages over energy, so counts and shares are approximate.", "A shell's centre is the mean energy of the middle 80% of its filled states, over all its element's atoms, and its marks are the means around their 10% and 90% points. Its count includes its share of the bonds, so a formally empty shell has one too.", "Energies are from the Fermi level, and states are counted down to −12 eV, or −17 for Zr 4d and P 3p. A shell may have gaps between its marks, so its centre is a mean and needn't be a level. Weight in a distant band can pull a mark far out, and the centre too.", "Densities of states are of both spins, and are converged to about 5%, except beside narrow peaks and in dips. Those at the Fermi level are averaged over about 0.1 eV, so beside a steep edge they take in its tail.", "The rest of the states lies in shells that aren't named, such as most elements' outer s, or in no orbital, as between the atoms. Most metals' empty p shells aren't projected on, so their neighbours' counts and shares take in part of that weight.", "The remaining notes are on the crystal's structure and ground state.", "r²SCAN puts the magnetic metals Cr, Fe and Co too low in energy beside many of their compounds, so one that has been made can seem unstable, most of all where that element is among its competing phases.", "r²SCAN can give a metal moments that are too large, or that the real one lacks, and can choose the wrong order."], "structure": {"cell": {"a": 3.77, "b": 3.629, "c": 9.958}, "sites": [["Zr", "2a", 0, 0, 0], ["Zr", "2b", 0.5, 0, 0.2869], ["Fe", "2a", 0, 0, 0.7223], ["P", "2b", 0.5, 0, 0.5701]], "relaxed_in": "r²SCAN", "starting_structure": "a calculated one from the Alexandria database"}, "values": {"filled_shells": {"Zr 4d": {"electrons_per_atom": 3.2, "centre_eV": -2.28, "lower_mark_eV": -5.9, "upper_mark_eV": -0.4}, "Fe 3d": {"electrons_per_atom": 6.8, "centre_eV": -2.32, "lower_mark_eV": -4.0, "upper_mark_eV": -0.7}, "P 3p": {"electrons_per_atom": 3.8, "centre_eV": -4.43, "lower_mark_eV": -5.8, "upper_mark_eV": -1.9}}, "states_at_the_fermi_level_per_eV_per_atom": 0.6, "mean_states_per_eV_per_atom_in_ranges_from_the_fermi_level": {"−1.5 to 0 eV": 0.82, "−0.3 to 0 eV": 0.6, "0 to 0.3 eV": 0.64, "0 to 1.5 eV": 0.73}, "shares_at_the_fermi_level_percent": {"Zr 4d": 56, "Fe 3d": 31, "P 3p": 3, "the rest": 10}, "states_at_the_fermi_level_per_eV_per_atom_of_its_element": {"Zr 4d": 0.67, "Fe 3d": 0.73, "P 3p": 0.071}}, "ground_state": {"method": "r²SCAN", "program": "our DFT code", "energy_above_hull_meV_per_atom": 92, "magnetic_order": "antiferromagnetic"}, "notes_on_the_results": {"notes": ["Within 1.5 eV of the Fermi level the density of states, per eV and atom and averaged over about 0.1 eV, is highest (1.11) at −1.35 eV. Within 1.5 eV of the Fermi level it is lowest (0.48) at +0.70 eV."]}, "run_times": {"this_property": ["Our DFT code, r²SCAN single point with density of states (8 atoms, 400 k-points, 2,142-point k-mesh for the density of states, spin-polarised): 83 s on 16 vCPUs (AMD EPYC)."]}}